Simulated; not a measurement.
{"formula": "Ru2TiSi", "space_group": "Fm-3m", "property": "relaxed structure and ground state", "method": {"name": "RPBE", "program": "dft", "in_general": "The crystal is relaxed with density functional theory in a plane-wave PAW code, using RPBE, a GGA functional, with spin. DFT starts from a learned potential's guess (PET-MAD or PET-OMat) where that lies near the starting structure, and from the starting structure too where the guess goes far. A few collinear magnetic orders are tried wherever a moment survives, and the relaxation keeps the starting symmetry unless such an order lowers it. All this is at 0 K, for perfectly ordered crystals, without zero-point energy, spin–orbit coupling, a Hubbard U or long-range dispersion forces."}, "structure": {"cell": {"a": 6.029}, "sites": [["Ru", "8c", 0.25, 0.25, 0.25], ["Ti", "4a", 0, 0, 0], ["Si", "4b", 0.5, 0.5, 0.5]], "relaxed_in": "RPBE", "starting_structure": "a calculated one from the Materials Cloud three-dimensional crystals database, as copied in the data set Massive Atomic Diversity", "before_relaxation": {"space_group": "Fm-3m", "cell": {"a": 5.933}, "sites": [["Ru", "8c", 0.25, 0.25, 0.25], ["Ti", "4a", 0, 0, 0], ["Si", "4b", 0.5, 0.5, 0.5]]}}, "values": {"volume_Å3_per_atom": 13.7, "density_g_per_cm3": 8.43, "formation_energy_eV_per_atom": -0.853, "band_gap_eV": 0.0, "magnetic_order": "none"}, "notes_on_the_results": {"notes": ["Relaxed Ru₂TiSi: space group Fm-3m, 4 atoms in the primitive cell, 13.70 Å³ per atom, 8.43 g/cm³", "Neighbours: Ru has 4 Ti at 2.61 Å, 4 Si at 2.61 Å and 6 Ru at 3.01 Å. Ti has 8 Ru at 2.61 Å and 6 Si at 3.01 Å. Si has 8 Ru at 2.61 Å and 6 Ti at 3.01 Å.", "Formation energy: −0.853 eV per atom, from hcp Ru (space group P6_3/mmc), hcp Ti (space group P6_3/mmc) and Si (space group Fd-3m).", "Magnetism: no moments. No lower state came from starting with parallel spins.", "Band gap (RPBE): none, or under 0.05 eV, as the valence and conduction bands touch or nearly do. The density of states at the Fermi level, averaged over about 0.1 eV, is under 0.02 per eV per atom."]}, "run_times": {"this_calculation": ["The learned potential PET-MAD, first guess at the structure, which DFT may not use (4 atoms): 12 s on 4 vCPUs (Intel Xeon).", "RPBE single point, 4 runs (4 atoms): from 2 s (8×8×8 k-mesh, spin-polarised, light settings) to 3 s (8×8×8 k-mesh, light settings) on 4 vCPUs (AMD EPYC), summing to 11 s.", "RPBE relaxation, 2 runs (4 atoms): 4 s (9×9×9 k-mesh, 5 steps) and 7 s (16×16×16 k-mesh, 4 steps) on 4 vCPUs (AMD EPYC).", "RPBE single point with band energies, 3 runs (4 atoms, 9×9×9 k-mesh): from 2 s (bands at 5 k-points) to 5 s (bands at 413 k-points) on 4 vCPUs (AMD EPYC), summing to 11 s.", "Together these used 3.0 vCPU-minutes."]}}